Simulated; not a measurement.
{"formula": "Ca2BeN2", "space_group": "I4/mmm", "property": "band gap", "method": {"name": "HSE06, without phonons or spin–orbit coupling, but for the values that name the coupling", "program": "dft", "known_error": "In our tests on 150 semiconductors to which it gave 1 to 4 eV, HSE06 missed the measured gap by 0.3 eV on average, and was up to about 1 eV too narrow in ionic ones."}, "notes": ["Coordinates of k are in the reciprocal axes of the conventional cell."], "values": {"band_gap_eV": 2.0, "gap_type": "indirect", "valence_top_at": "zone-boundary point k = (0, 0, 1)", "conduction_bottom_at": "Γ", "least_direct_gap_eV": 2.08, "least_direct_gap_at": "Γ", "band_gap_with_spin_orbit_eV": 1.99}, "structure": {"cell": {"a": 3.544, "c": 11.504}, "sites": [["Ca", "4e", 0, 0, 0.3442], ["Be", "2a", 0, 0, 0], ["N", "4e", 0, 0, 0.1334]], "relaxed_in": "r²SCAN", "starting_structure": "a calculated one, made by putting other elements into a structure from the Materials Project or the Crystallography Open Database and relaxing it with the learned potential PET-OMat"}, "ground_state": {"method": "r²SCAN", "program": "dft", "energy_above_hull_meV_per_atom": 0, "band_gap_eV": 1.47, "magnetic_order": "none"}, "notes_on_the_results": {"notes": ["The gap with spin–orbit coupling is HSE06's, less the 0.01 eV that the coupling takes from the gap in r²SCAN on this structure."]}, "run_times": {"this_property": ["HSE06 single point with band energies (5 atoms, 243 k-points, bands at 3 k-points): 9 s on 16 vCPUs (AMD EPYC).", "r²SCAN+SOC single point with band energies (5 atoms, 147 k-points, with a search for the band edges over many further k-points): 6 s on 16 vCPUs (AMD EPYC).", "Together these used 4.0 vCPU-minutes.", "Of these, the runs added for a study of the band edges with spin–orbit coupling (methods run: r²SCAN+SOC) used 96 vCPU-seconds.", "A calculation may also rest on runs that weren't added for it."]}}